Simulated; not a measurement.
{"formula": "Ba2ZnWO6", "space_group": "Fm-3m", "property": "relaxed structure and ground state", "method": {"name": "AM05", "program": "VASP 6.6.1", "in_general": "The crystal is relaxed with density functional theory in VASP, a plane-wave PAW code, using AM05, a GGA functional, with spin. DFT starts from a learned potential's guess (PET-MAD or PET-OMat) where that lies near the starting structure, and from the starting structure too where the guess goes far. A few collinear magnetic orders are tried wherever a moment survives, and the relaxation keeps the starting symmetry unless such an order lowers it. All this is at 0 K, for perfectly ordered crystals, without zero-point energy, spin–orbit coupling, a Hubbard U or long-range dispersion forces. VASP gives the energies, forces and stresses, and our own optimiser moves the atoms and the cell, with the stress corrected for the finite cutoff."}, "structure": {"cell": {"a": 8.098}, "sites": [["Ba", "8c", 0.25, 0.25, 0.25], ["Zn", "4a", 0, 0, 0], ["W", "4b", 0.5, 0.5, 0.5], ["O", "24e", 0.2622, 0, 0]], "relaxed_in": "AM05", "starting_structure": "a calculated one from the Materials Project", "before_relaxation": {"space_group": "Fm-3m", "cell": {"a": 8.261}, "sites": [["Ba", "8c", 0.25, 0.25, 0.25], ["Zn", "4a", 0, 0, 0], ["W", "4b", 0.5, 0.5, 0.5], ["O", "24e", 0.2623, 0, 0]]}}, "values": {"volume_Å3_per_atom": 13.28, "density_g_per_cm3": 7.75, "band_gap_eV": 3.02, "least_direct_gap_eV": 3.16, "magnetic_order": "none"}, "notes_on_the_results": {"notes": ["Relaxed Ba₂ZnWO₆: space group Fm-3m, 10 atoms in the primitive cell, 13.28 Å³ per atom, 7.75 g/cm³", "Neighbours: Ba has 12 O at 2.86 Å [BaO₁₂ cuboctahedron]. Zn has 6 O at 2.12 Å [ZnO₆ octahedron]. W has 6 O at 1.93 Å [WO₆ octahedron]. O has 1 W at 1.93 Å, 1 Zn at 2.12 Å (W–O–Zn 180°) and 4 Ba at 2.86 Å. The shortest Ba–Zn distance is 3.51 Å and Ba–W 3.51 Å.", "Elemental O couldn't be calculated in AM05, so there is no formation energy.", "Magnetism: no moments survive from a start with parallel spins.", "Band gap (AM05): 3.02 eV, indirect, from a point near k = (0.44, 0.44, 0.04) to X. The least direct gap is 3.16 eV, at X. Here k is in the reciprocal axes of the conventional cell."]}, "run_times": {"this_calculation": ["VASP, AM05 single point, 2 runs (10 atoms): 27 s (4×4×4 k-mesh, spin-polarised, light settings) and 46 s (6×6×6 k-mesh) on 16 vCPUs.", "The learned potential PET-OMat, finite-difference Hessian to precondition DFT's relaxation (10 atoms): 9 s on 4 vCPUs (AMD EPYC).", "VASP, AM05 relaxation (10 atoms, 4×4×4 k-mesh, 3 steps): 63 s on 16 vCPUs (AMD EPYC).", "VASP, AM05 single point with band energies (10 atoms, 4×4×4 k-mesh, bands at 71 k-points): 72 s on 16 vCPUs (AMD EPYC).", "Together these used 56 vCPU-minutes."]}}